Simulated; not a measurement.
{"material": "amorphous Si₅₅B₄₅ oxide", "family": "silicate glasses and oxynitrides", "design": {"base": "Si", "second": "B", "second_percent": 45, "third": null, "third_percent": 0, "fourth": null, "fourth_percent": 0, "nitrogen": 0}, "nominal_atomic_percent": {"B": 16.22, "O": 63.96, "Si": 19.82}, "method": "The learned potential PET-MAD-S 1.6 cooled 6 melts of about 99 atoms (starting temperature 4300 to 4500 K) at 120 K/ps, with its pressure corrected to DFT's, to 45% of their starting temperature, and then to 300 K in a few ps. r²SCAN+rVV10 then relaxed each glass's atoms and volume at 0 K. Springs kept the hot anions from pairing. So fast a quench leaves more disorder than a real glass has, and the composition may really crystallise or unmix. VASP then calculated the cells in r²SCAN+rVV10 at one k-point, without spin. A cell counts as relaxed if no force is over 0.15 eV/Å. A learned potential proposes how the ions follow a strain or a field, and directions in which it slides are pinned. That can leave one cell's modulus a fifth too high. The moduli are Voigt's averages, an upper bound. Neighbours are counted within 1.32 times the cation's usual distance to its three nearest anions, and their means are over the cations. The mean bond length averages each kind of bond's median. The formation energy is from the elements' crystals and molecules, whose runs had their own cutoff and k-meshes, with no correction. The electrons' responses are plain r²SCAN's. The spectrum is of independent electrons on a finer mesh, with the empty bands raised by HSE06's shift. Tauc's line is fitted where α is 30,000 to 200,000 per cm, and no gap is given where it ends well below the cells' lowest transitions. The index is at 633 nm, from ε∞ in a finite field, with that spectrum's dispersion.", "check_against_measurements": {"summary": "Against measurements on dense films and bulk glasses of oxides and oxynitrides, this method's mean error, and its root-mean-square error in a change, were: density 1% low and 5% (45 cases); Young's modulus 18% low and 21% (29 cases); index 1% high and 3% (34 cases); dielectric constant κ 3% low and 37% (76 cases); Tauc gap 13% low and 23% (31 cases, and 1 with no value). Over amorphous materials of all sorts, they were 1% high and 2% for 50 bond lengths, and 1% high and 13% for 53 coordination numbers. No formation energy or thermal conductivity was compared.", "properties": {"density": {"bar": "met", "least_change_taken_as_resolved": "12%"}, "Young's modulus": {"bar": "missed, with an error in a change of 21% (23% among films), against a bar of 11% and 64% for predicting no change", "least_change_taken_as_resolved": "26%"}, "refractive index": {"bar": "missed, with an error in a change of 4.1% among films, against a bar of 3.5% and 19% for predicting no change", "least_change_taken_as_resolved": "7%"}, "dielectric constant κ": {"bar": "missed, with an error in a change of 37% (45% among films), against a bar of 15% and 90% for predicting no change", "least_change_taken_as_resolved": "57%"}, "Tauc gap": {"bar": "missed, with an error in a change of 23%, against a bar of 9% and 39% for predicting no change", "least_change_taken_as_resolved": "26%"}, "mean bond length": {"bar": "missed, with an error in a change of 2.7% among films, against a bar of 2% and 22% for predicting no change", "least_change_taken_as_resolved": "4%"}, "mean coordination number": {"bar": "missed, with an error in a change of 13% (15% among films), against a bar of 10% and 69% for predicting no change", "least_change_taken_as_resolved": "17%"}}}, "density_g_per_cm3": {"mean": 2.093, "standard_error": 0.039, "cells": 6}, "youngs_modulus_gpa": {"mean": 42.308, "standard_error": 2.658, "cells": 6}, "refractive_index": {"mean": 1.476, "standard_error": 0.01, "cells": 4}, "static_dielectric_constant": {"mean": 3.781, "standard_error": 0.118, "cells": 4}, "tauc_gap_ev": {"mean": 8.089, "standard_error": 0.099, "cells": 4}, "mean_coordination": {"mean": 3.547, "standard_error": 0.01, "cells": 6}, "mean_bond_length_angstrom": {"mean": 1.523, "standard_error": 0.001, "cells": 6}, "formation_energy_ev_per_atom": {"mean": -2.779, "standard_error": 0.006, "cells": 6}, "reuss_lower_bound_on_youngs_modulus_gpa": 30.848, "neighbours": {"B": {"O": {"number": 2.99, "median_distance_angstrom": 1.367}}, "O": {"B": {"number": 0.755, "median_distance_angstrom": 1.367}, "Si": {"number": 1.242, "median_distance_angstrom": 1.617}}, "Si": {"O": {"number": 4.0, "median_distance_angstrom": 1.617}}}, "spectrum": {"note": "Near and below the gap it includes the defect states that so fast a quench leaves.", "photon_energy_ev": [7.1, 7.6, 8.1, 8.6, 9.1, 9.6, 10.1, 10.6, 11.1], "epsilon_2": [0.001, 0.006, 0.024, 0.12, 0.427, 0.932, 1.434, 1.608, 1.685]}, "notes_on_the_results": {"remarks": ["HSE06's highest filled and lowest empty levels at Γ, which may be a defect's, lie 6.40, 7.42, 7.48, 7.35 eV apart in the cells. It puts the six levels on each side of the gap 1.14 eV further apart, on average, than r²SCAN does.", "Tauc's line is fitted to the cells' mean r²SCAN spectrum of independent electrons, raised by that much, where α is 30,000 to 200,000 cm⁻¹. α first reaches 10,000 cm⁻¹ at 8.30 eV and 100,000 cm⁻¹ at 9.10 eV.", "The cells' own indices are 1.488, 1.479, 1.490, 1.445, and those cells' mean density is 2.130 g/cm³."]}, "run_times": ["melt and quench on the learned potential PET-MAD-S 1.6, 6 runs (97 to 100 atoms): 2,860 to 4,270 s each on 4 vCPUs (AMD EPYC, Intel Xeon).", "r²SCAN+rVV10 relaxation in VASP, 6 runs (97 to 100 atoms): 281 to 829 s each on 16 vCPUs (AMD EPYC, Intel Xeon).", "r²SCAN response to a field in VASP, 4 runs (97 to 100 atoms): 679 to 1,193 s each on 16 vCPUs (AMD EPYC, Intel Xeon).", "r²SCAN response to a field in VASP (again, by damped steps, as the Born charges had missed their sum rule), 3 runs (100 atoms): 1,005 to 2,899 s each on 16 vCPUs (AMD EPYC, Intel Xeon).", "r²SCAN+rVV10 force constants in VASP, 4 runs (97 to 100 atoms): 400 to 661 s each on 16 vCPUs (AMD EPYC).", "r²SCAN+rVV10 elastic constants in VASP, 6 runs (97 to 100 atoms): 642 to 1,083 s each on 16 vCPUs (AMD EPYC, Intel Xeon).", "HSE06 levels in VASP, 4 runs (97 to 100 atoms): 73 to 115 s each on 16 vCPUs (AMD EPYC, Intel Xeon).", "r²SCAN optical spectrum in VASP, 4 runs (97 to 100 atoms): 381 to 436 s each on 16 vCPUs (AMD EPYC, Intel Xeon)."]}